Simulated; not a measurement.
{"formula": "LiTl2AuTe2", "space_group": "Ibam", "property": "electric field gradients and quadrupole couplings", "method": {"name": "r²SCAN+rVV10", "program": "dft", "known_error": "These runs use's own PAW data, which differ from the ground state's."}, "notes": ["The gradients are for atoms at rest. Vzz is the tensor's principal value of largest size. A coupling is the size of eQVzz/h, for the isotope's tabulated quadrupole moment Q (Stone, IAEA, INDC(NDS)-0833, 2021).", "Spin–orbit coupling is left out, which can move the gradients at and beside Tl, Au and Te. In our tests it moved some heavy elements' by next to nothing, and Bi's in Bi₂Se₃ by over half.", "We haven't compared a gradient at Tl with measurement, so the known error doesn't cover it.", "The remaining notes are on the crystal's structure and ground state.", "Without spin–orbit coupling, a narrow gap in r²SCAN+rVV10 of a compound of Sb, Te, Hg or Tl can be too wide as well as too narrow."], "caution": "Some of these results are doubtful; see the notes after them.", "structure": {"cell": {"a": 6.48, "b": 16.028, "c": 6.502}, "sites": [["Li", "4a", 0, 0, 0.25], ["Tl", "8j", 0.2275, 0.3297, 0], ["Au", "4b", 0.5, 0, 0.25], ["Te", "8j", 0.2386, 0.1037, 0]], "relaxed_in": "r²SCAN+rVV10", "starting_structure": "a calculated one from the Alexandria database"}, "values": {"sites": {"Li": {"Vzz_1e21_V_per_m2": -0.011, "asymmetry": 0.2, "isotope": "7Li", "quadrupole_coupling_size_MHz": 0.011, "highest_NQR_line_MHz": 0.005}, "Tl": {"Vzz_1e21_V_per_m2": 5.0, "asymmetry": 0.45}, "Au": {"Vzz_1e21_V_per_m2": -2.87, "asymmetry": 0.41, "Vzz_axis": "along a", "isotope": "197Au", "quadrupole_coupling_size_MHz": 38.0, "highest_NQR_line_MHz": 19.5}, "Te": {"Vzz_1e21_V_per_m2": 21.5, "asymmetry": 0.99}}}, "ground_state": {"method": "r²SCAN+rVV10", "program": "dft", "energy_above_hull_meV_per_atom": 68, "magnetic_order": "none"}, "notes_on_the_results": {"notes": ["By Löwdin's projections in the DFT code, Au's d orbitals hold 9.79 electrons, and dxy + dx²−y² − (dxz + dyz)/2 − dz² is 0.00, with z along the axis of Vzz. These counts move charge from anions to cations, so they compare only between sites with like neighbours, and to about 0.03 electron. A positive imbalance makes Vzz more positive, but uneven p orbitals, which aren't counted, often outweigh it.", "The gradient at Au is less sure than the known error says. Those of linear gold(I) were 11 to 38% too small, and those of square-planar gold(III) up to 1.9 mm/s off, most of all where the measured one is near zero.", "Where the asymmetry is near 1, Vzz's sign and axis say little."]}, "run_times": {"this_property": ["r²SCAN+rVV10 single point with electric field gradients (12 atoms, 120 k-points): 40 s on 4 vCPUs (Intel Xeon).", "r²SCAN+rVV10 single point (12 atoms, 120 k-points): 73 s on 4 vCPUs (Intel Xeon).", "Together these used 7.5 vCPU-minutes."]}}